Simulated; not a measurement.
{"formula": "LiMnIrH6", "space_group": "F-43m", "property": "band gap", "method": {"name": "HSE06, without phonons or spin–orbit coupling, but for the values that name the coupling", "program": "dft", "known_error": "In our tests on 44 magnetic insulators of 3d metals, HSE06 missed the measured gap, mostly an edge of absorption, by 0.7 eV on average, and was usually too wide."}, "notes": ["Whether the gap is direct is judged in the zone of the magnetic cell, which is twice as large as the crystal's primitive cell and folds its bands.", "Excitations within a partly filled d shell can absorb light far below this gap.", "That is with the moments along c, and is only an estimate, since a magnet's band edges may be other states in the two methods.", "The remaining notes are on the crystal's structure and ground state.", "r²SCAN can choose the wrong magnetic order, or give one to a crystal that really has none."], "structure": {"cell": {"a": 6.591}, "sites": [["Li", "4a", 0, 0, 0], ["Mn", "4b", 0.5, 0.5, 0.5], ["Ir", "4c", 0.25, 0.25, 0.25], ["H", "24g", 0.501, 0.25, 0.25]], "relaxed_in": "r²SCAN", "starting_structure": "a calculated one, made by putting other elements into a structure from the Materials Project or the Crystallography Open Database and relaxing it with the learned potential PET-OMat"}, "values": {"band_gap_eV": 3.74, "gap_type": "indirect", "least_direct_gap_eV": 4.19, "band_gap_with_spin_orbit_eV": 3.58}, "ground_state": {"method": "r²SCAN", "program": "dft", "energy_above_hull_meV_per_atom": 0, "band_gap_eV": 2.66, "band_gap_with_spin_orbit_eV": 2.51, "magnetic_order": "antiferromagnetic"}, "notes_on_the_results": {"notes": ["The gap with spin–orbit coupling is HSE06's, less the 0.16 eV that the coupling takes from the gap in r²SCAN on this structure."]}, "run_times": {"this_property": ["HSE06 single point with band energies (18 atoms, 64 k-points, bands at 1 k-point, spin-polarised): 21 s on 16 vCPUs (AMD EPYC)."]}}